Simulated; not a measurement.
{"formula": "Mo0.875Cr0.125Te2", "space_group": "P6_3/mmc", "property": "random alloy", "of": {"alloy": "Mo1-xCrxTe2", "x": 0.125}, "method": {"name": "r²SCAN+rVV10 on a special quasirandom cell of 48 atoms, at 0 K and without the entropy of mixing; the gap is HSE06's without spin–orbit coupling, from that cell's highest filled level to its lowest empty one", "program": "The DFT code, and icet 4.0 for the arrangement", "known_error": "In our tests on 44 magnetic insulators of 3d metals, HSE06 missed the measured gap, mostly an edge of absorption, by 0.7 eV on average, and was usually too wide."}, "notes": ["The gap is that of one small arrangement, whose outermost levels may lie on a few atoms, so it can differ in a larger cell.", "In our tests two codes' mixing energies differed by up to 1.3 meV per atom, which here would be 0.04 eV in the interaction parameter.", "Without a U, r²SCAN's gap in a compound with moments on an open d shell can be several times too narrow, or missing.", "HSE06 can hold up the moments of an open d shell, and open a false gap in a compound that is really a metal, or make a real gap far too wide.", "r²SCAN+rVV10 can choose the wrong magnetic order for an end member, or give one to a crystal that really has none.", "Spin–orbit coupling is left out, which may narrow the gap.", "The cell holds only 2 Cr atoms, so it is a rough stand-in for a random alloy.", "The distances are means over each shared site's 6 nearest atoms.", "The formation energy is relative to antiferromagnetic bcc Cr, bcc Mo and trigonal Te."], "caution": "Some of these results are doubtful; see the notes after them.", "structure": {"cell": {"a": 3.554, "c": 14.126}, "sites": [[{"Mo": 0.875, "Cr": 0.125}, "2c", "1/3", "2/3", 0.25], ["Te", "4f", "1/3", "2/3", 0.6238]], "relaxed_in": "r²SCAN+rVV10", "starting_structure": "one between the relaxed MoTe2 and CrTe2, both begun in the structure of MoTe2, which is a measured one from the Crystallography Open Database"}, "values": {"band_gap_eV": 0.65, "mixing_energy_meV_per_atom": 15.7, "interaction_parameter_eV_per_shared_site": 0.43, "formation_energy_eV_per_atom": -0.281, "net_spin_moment_μB_per_atom": null, "mean_sizes_of_spin_moments_in_atomic_spheres_μB": {"Cr": 2.5, "Mo": 0.12}, "density_g_per_cm3": 7.43, "volume_Å3_per_atom": 25.75, "volume_above_vegards_law_percent": 0.0, "mean_nearest_neighbour_distances_Å": {"Mo–Te": 2.72, "Cr–Te": 2.68}}, "ground_state": {"method": "r²SCAN+rVV10", "program": "dft", "energy_above_hull_meV_per_atom": 35}, "notes_on_the_results": {"notes": ["Those differ slightly, which adds to the error of any difference between the runs, and can by itself fail a check.", "Among measured and predicted phases the hull is of MoTe2 (P6_3/mmc), Cr5Te8 (C2/m) and Te, and lies 19 meV per atom below the end members in this structure, from which the mixing energy is taken.", "The cell's spins were started in the antiferromagnetic order that was found for CrTe2. No other start was tried, so a lower state may exist, and a real alloy's spins may be disordered. The mixing energy is taken from each end member's own lowest state, which for MoTe2 has no moments.", "The cell's net moment of 0.04 μB per atom doesn't count as a value, since it depends on how this one arrangement shares the atoms between the two directions of spin.", "The structure is the supercell's average, in MoTe2's symmetry, and the atoms lie up to 0.15 Å from its sites. A learned potential took the relaxation's first steps, and DFT finished it."]}, "run_times": {"this_property": ["r²SCAN+rVV10 single point, 3 runs (6 atoms): from 2 s (98 k-points) to 8 s (432 k-points) on 4 vCPUs, summing to 16 s.", "r²SCAN+rVV10 relaxation, 3 runs (6 atoms): from 7 s (128 k-points, 3 steps) to 9 s (98 k-points, 7 steps) on 4 vCPUs, summing to 23 s.", "r²SCAN+rVV10 single point with band energies, 2 runs (6 atoms, 243 k-points): 5 s (bands at 14 k-points) and 13 s (bands at 91 k-points) on 4 vCPUs (Intel Xeon 6975P-C).", "r²SCAN+rVV10+SOC single point with band energies (6 atoms, 98 k-points, bands at 8 k-points): 23 s on 4 vCPUs (Intel Xeon Platinum 8488C).", "The learned potential PET-OMat, first guess at the structure, which DFT may not use (6 atoms): 6 s on 4 vCPUs (Intel Xeon).", "r²SCAN+rVV10 single point, 12 runs (6 atoms): from 8 s to 24 s (both of those: 300 k-points, spin-polarised, light settings) on 4 vCPUs (Intel Xeon), summing to 3.2 min.", "r²SCAN+rVV10 single point, 13 runs (spin-polarised): from 8 s (12 atoms, 150 k-points, light settings) to 3.3 min (48 atoms, 45 k-points) on 16 vCPUs, summing to 8.1 min.", "r²SCAN+rVV10 relaxation, 14 runs (spin-polarised): from 12 s (6 atoms, 300 k-points, 5 steps) to 8.1 min (48 atoms, 18 k-points, 7 steps) on 16 vCPUs, summing to 26 min.", "r²SCAN+rVV10 relaxation, 2 runs (6 atoms, spin-polarised): 14 s (98 k-points, 2 steps) and 37 s (128 k-points, 6 steps) on 4 vCPUs (Intel Xeon).", "r²SCAN+rVV10 single point with band energies, 7 runs (spin-polarised): from 50 s (24 atoms, 192 k-points, bands at 35 k-points) to 17 min (48 atoms, 45 k-points, bands at 117 k-points) on 16 vCPUs, summing to 41 min.", "The learned potential PET-OMat, relaxations of the shaken end members, with the choice of their supercell (48 atoms): 72 s on 4 vCPUs (Intel Xeon).", "icet and the learned potential PET-OMat, search for a special quasirandom structure, and its relaxation to start DFT from (48 atoms): 78 s on 4 vCPUs (Intel Xeon).", "HSE06 single point with band energies, 2 runs (48 atoms, 6 k-points, bands at 3 k-points, spin-polarised): 10 to 13 min each on 32 vCPUs (Intel Xeon).", "PBEsol+U single point, 4 runs (48 atoms, 4 k-points, spin-polarised): 30 to 55 s each on 16 vCPUs, summing to 2.9 min.", "PBEsol+U search for the lowest filling of the orbitals (48 atoms, 4 k-points, spin-polarised, light settings): 4.1 min on 16 vCPUs (Intel Xeon).", "PBEsol+U single point, 2 runs (48 atoms, 4 k-points, spin-polarised): 3.3 to 28 min each on 16 vCPUs (Intel Xeon).", "Together these used 43 vCPU-hours.", "Of these, the runs added for a random alloy's supercell (methods run: r²SCAN+rVV10, a learned potential, HSE06, PBEsol+U) used 43 vCPU-hours.", "A calculation may also rest on runs that weren't added for it.", "Its runs, timed or not, include those on its pure end members."]}}